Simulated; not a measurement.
{"material": "Im-3m W(110) on Pm-3m Fe₄N(110)", "family": "joints between two conductors", "design": {"substrate": "Fe4N", "film": "W", "fit": 1}, "method": "One abrupt interface between two stoichiometric slabs in vacuum, at 0 K, with the film strained to the substrate. Indices are on the axes of each space group's standard setting. Each crystal was relaxed beforehand in r²SCAN+rVV10 in VASP. The learned potential PET-MAD ranked its faces and endings, and with D3 chose the arrangement, and but for magnetic metals and some other magnets set the film's thinning and inner displacements and each slab's far face, which DFT holds as they are. r²SCAN+rVV10 in our DFT code (PAW, 480 eV, dipole correction) relaxed up to 6 Å on each side of the interface, and the same atoms of each slab alone, for up to three pairs of endings. The values are those of the pair with the highest work of separation less the cost of its two cuts, which is the potential's less what the bare slabs gain in DFT.", "check_against_measurements": {"summary": "The works were compared with published values for 30 pairs. The 6 pairs of solid elements, whose values rest on estimated surface energies, were 0.27 J/m² off (root mean square), but the 24 of a metal on a carbide, nitride or boride, mostly measured as liquid drops and then raised by 28% (the median by which the solid metals' calculated surface energies exceed their liquids' measured surface tensions), were 1.3 J/m² too high on average, and their differences hardly beat predicting none (1.15 against 1.26 J/m²). The work functions of 41 faces, nearly all of elements, were 0.31 eV off, and 0.11 eV too low on average. Works between other compounds, and the distance, are unchecked. About a fifth of the library was added after this comparison: most of its magnets, ordered alloys and semimetals, every crystal of over 24 atoms, and those with Pr, Nd or a noble gas.", "properties": {"work of separation": {"bar": "missed, with an error in a change of 1.18 J/m², against a bar of 0.45 and 1.44 for predicting no change", "least_change_taken_as_resolved": "1.45 J/m²"}, "contact potential": {"bar": "missed, with an error in a change of 0.41 eV, against a bar of 0.30 and 0.82 for predicting no change", "least_change_taken_as_resolved": "0.45 eV"}}}, "warnings": ["r²SCAN often makes a magnetic metal's moments too large, as it may Fe₄N's.", "Nothing tests how far the two crystals would react in time, or whether this interface could be grown. Other faces, endings or oxygen contents can give very different values."], "substrate": {"formula": "Fe4N", "space_group": "Pm-3m", "lattice_lengths_A": [3.789, 3.789, 3.789], "face": "(110)", "cells_in_the_ending": 1, "outer_planes_before_relaxing": "Fe₂, Fe₂N at 1.3 Å, Fe₂ at 2.7 Å", "on_the_relaxed_bare_face": "each element's outermost atom lies at a depth of 0.0 Å for Fe and 1.1 Å for N", "bare_work_function_eV": 4.03}, "film": {"formula": "W", "space_group": "Im-3m", "lattice_lengths_A": [3.159, 3.159, 3.159], "face": "(110)", "cells_in_the_ending": 1, "outer_planes_before_relaxing": "W, W at 2.2 Å", "note": "The lattice lengths are the unstrained crystal's, and the bare levels the strained film's.", "bare_work_function_eV": 5.08}, "fit": "6 cells of W(110) on 2 of Fe₄N(110), with [1-1-1] along [1-10], in 40.6 Å² and 86 atoms; the film is strained by −2.1% and −2.1% in the plane and +1.7% along its normal", "values": {"work_of_separation_J_per_m2": 5.07, "shortest_distance_across_A": 2.46, "contact_potential_eV": 1.05}, "standard_errors": {}, "definitions": {"work_of_separation_J_per_m2": "The energy to part the interface into two relaxed slabs, with the film still strained.", "shortest_distance_across_A": "The shortest distance between an atom of the substrate and one of the film.", "contact_potential_eV": "The film's work function less the substrate's, on the bare faces that join."}, "search": ["the learned potential PET-MAD, with D3's dispersion, relaxed 30 placings of 3 pairs of endings, and has a work of separation of 6.13 J/m² for this one", "Fe₄N ends, before relaxing and in one cell of its face, in Fe₂, Fe₂N at 1.3 Å, Fe₂ at 2.7 Å", "the potential has no spin, and was given Cr in place of Fe", "in the search, magnetic Fe₄N kept its bulk's structure throughout"], "other_endings": ["in the same DFT with Fe₄N ending in Fe₂N, Fe₂ at 1.3 Å, Fe₂N at 2.7 Å, which ranks 0.73 J/m² behind: contact potential +1.08 eV and work of separation 4.32 J/m², with a bare work function of 3.99 eV for Fe₄N and W–N nearest across (its joined cell's furthest atom, of Fe, moved 0.47 Å)"], "bonding": "shortest distance across 2.46 Å (W–Fe, the film's atom first); contacts within 1.17 times their covalent radii and 0.7 Å of both atoms' shortest: W–Fe 54.2 per nm² at 2.46–3.19 Å", "magnetism": ["bulk Fe₄N is ferromagnetic, with 2.7 to 3.1 µB on Fe and 10.9 µB for each formula unit, which came lowest from 6 collinear starts in VASP's r²SCAN before it was relaxed, by 132 meV for each magnetic atom; longer and non-collinear orders weren't tried, and the real crystal's may differ", "in our DFT code's spheres, which differ from VASP's, its magnetic atoms nearest the interface have 2.3 to 3.1 µB on Fe, against 2.6 to 3.1 µB on Fe at the bare face; inside the slab they have 2.5 to 3.1 µB on Fe", "with spins started as in the bulk, the joined cell has 109.4 µB, and its parts 113.2"], "moments_of_the_structures_atoms_bohr_magnetons": [3.25, 2.59, 0.07, 2.53, 2.53, 3.1, 2.54, 0.09, 2.52, 2.52, 3.12, 2.49, 0.07, 2.51, 2.5, 3.06, 2.49, 0.07, 2.63, 2.53, 2.95, 2.65, 0.04, 2.61, 2.29, 3.25, 2.59, 0.07, 2.53, 2.53, 3.11, 2.54, 0.09, 2.52, 2.52, 3.12, 2.5, 0.07, 2.51, 2.51, 3.09, 2.46, 0.07, 2.55, 2.61, 3.08, 2.84, 0.04, 2.32, 2.59, -0.0, -0.0, 0.0, -0.01, -0.0, -0.08, -0.0, -0.0, -0.0, 0.0, -0.01, -0.04, -0.0, -0.0, 0.0, 0.0, -0.0, -0.12, -0.0, -0.0, -0.01, 0.0, -0.01, -0.04, -0.0, -0.0, 0.0, -0.01, -0.0, -0.08, -0.0, 0.0, -0.0, -0.0, -0.01, 0.02], "structure": {"cell_A": [[0.0, 5.359, 0.0], [-7.579, 0.0, 0.0], [0.0, 0.0, 38.4]], "symbols": "Fe Fe N Fe Fe Fe Fe N Fe Fe Fe Fe N Fe Fe Fe Fe N Fe Fe Fe Fe N Fe Fe Fe Fe N Fe Fe Fe Fe N Fe Fe Fe Fe N Fe Fe Fe Fe N Fe Fe Fe Fe N Fe Fe W W W W W W W W W W W W W W W W W W W W W W W W W W W W W W W W W W W W", "substrate_atoms": 50, "positions_from_the_learned_potential_A": [[-3.79, 2.68, 6.51], [-3.79, 0.0, 6.51], [-1.89, 0.0, 6.51], [-1.89, 4.02, 7.85], [-1.89, 1.34, 7.85], [-3.79, 0.0, 9.19], [-3.79, 2.68, 9.19], [-1.89, 2.68, 9.19], [-1.89, 1.34, 10.53], [-1.89, 4.02, 10.53], [-3.79, 2.68, 11.87], [-3.79, 0.0, 11.87], [-1.89, 0.0, 11.87], [-1.89, 4.02, 13.21], [-1.89, 1.34, 13.21], [-3.79, 0.0, 14.55], [-3.79, 2.68, 14.55], [-1.89, 2.68, 14.55], [-1.89, 1.34, 15.89], [-1.89, 4.02, 15.89], [-3.79, 2.68, 17.23], [-3.79, 0.0, 17.23], [-1.89, 0.0, 17.23], [-1.89, 4.02, 18.57], [-1.89, 1.34, 18.57], [0.0, 2.68, 6.51], [0.0, 0.0, 6.51], [-5.68, 0.0, 6.51], [-5.68, 4.02, 7.85], [-5.68, 1.34, 7.85], [0.0, 0.0, 9.19], [0.0, 2.68, 9.19], [-5.68, 2.68, 9.19], [-5.68, 1.34, 10.53], [-5.68, 4.02, 10.53], [0.0, 2.68, 11.87], [0.0, 0.0, 11.87], [-5.68, 0.0, 11.87], [-5.68, 4.02, 13.21], [-5.68, 1.34, 13.21], [0.0, 0.0, 14.55], [0.0, 2.68, 14.55], [-5.68, 2.68, 14.55], [-5.68, 1.34, 15.89], [-5.68, 4.02, 15.89], [0.0, 2.68, 17.23], [0.0, 0.0, 17.23], [-5.68, 0.0, 17.23], [-5.68, 4.02, 18.57], [-5.68, 1.34, 18.57], [-0.46, 2.75, 31.89], [-6.78, 3.64, 29.69], [-0.47, 2.75, 27.43], [-6.77, 3.63, 25.16], [-0.44, 2.76, 22.95], [-6.85, 3.51, 20.56], [-2.99, 3.64, 31.89], [-1.73, 4.54, 29.69], [-2.99, 3.64, 27.43], [-1.73, 4.54, 25.18], [-3.03, 3.65, 22.92], [-1.72, 4.64, 20.8], [-5.51, 4.54, 31.89], [-4.25, 0.07, 29.69], [-5.52, 4.53, 27.43], [-4.26, 0.07, 25.15], [-5.51, 4.51, 22.81], [-4.23, 0.02, 20.46], [-0.46, 0.07, 31.89], [-6.78, 0.96, 29.69], [-0.47, 0.07, 27.43], [-6.77, 0.95, 25.16], [-0.44, 0.08, 22.96], [-6.83, 0.83, 20.58], [-2.99, 0.96, 31.89], [-1.73, 1.86, 29.69], [-2.99, 0.96, 27.43], [-1.73, 1.86, 25.18], [-3.03, 0.97, 22.92], [-1.72, 1.95, 20.81], [-5.51, 1.86, 31.89], [-4.25, 2.75, 29.69], [-5.52, 1.86, 27.43], [-4.26, 2.75, 25.15], [-5.51, 1.83, 22.81], [-4.22, 2.7, 20.43]], "relaxed_positions_A": [[-3.79, 2.68, 6.51], [-3.79, 0.0, 6.51], [-1.89, 0.0, 6.51], [-1.89, 4.02, 7.85], [-1.89, 1.34, 7.85], [-3.79, 0.0, 9.19], [-3.79, 2.68, 9.19], [-1.89, 2.68, 9.19], [-1.89, 1.34, 10.53], [-1.89, 4.02, 10.53], [-3.79, 2.68, 11.87], [-3.79, 0.0, 11.87], [-1.89, 0.0, 11.87], [-1.89, 4.02, 13.21], [-1.89, 1.34, 13.21], [-3.79, 0.0, 14.41], [-3.79, 2.68, 14.48], [-1.88, 2.65, 14.59], [-1.71, 1.3, 15.98], [-1.73, 4.03, 15.88], [-3.82, 2.62, 16.87], [-3.82, -0.06, 16.82], [-1.84, -0.12, 17.28], [-2.39, 3.65, 18.45], [-2.56, 1.03, 18.58], [0.0, 2.68, 6.51], [0.0, 0.0, 6.51], [-5.68, 0.0, 6.51], [-5.68, 4.02, 7.85], [-5.68, 1.34, 7.85], [0.0, 0.0, 9.19], [0.0, 2.68, 9.19], [-5.68, 2.68, 9.19], [-5.68, 1.34, 10.53], [-5.68, 4.02, 10.53], [0.0, 2.68, 11.87], [0.0, 0.0, 11.87], [-5.68, 0.0, 11.87], [-5.68, 4.02, 13.21], [-5.68, 1.34, 13.21], [-0.01, -0.01, 14.46], [-0.0, 2.67, 14.53], [-5.7, 2.69, 14.58], [-5.85, 1.28, 15.86], [-5.89, 4.02, 15.96], [-0.04, 2.63, 18.28], [-0.02, -0.05, 18.26], [-5.79, 0.05, 17.28], [-5.08, 4.24, 18.58], [-5.25, 1.62, 18.45], [-0.02, 2.63, 31.82], [-6.34, 3.52, 29.63], [-0.03, 2.63, 27.37], [-6.34, 3.52, 25.1], [-0.03, 2.63, 22.83], [-6.37, 3.48, 20.54], [-2.55, 3.52, 31.82], [-1.29, 4.41, 29.63], [-2.55, 3.52, 27.37], [-1.29, 4.41, 25.1], [-2.55, 3.52, 22.81], [-1.27, 4.45, 20.58], [-5.07, 4.41, 31.82], [-3.81, -0.05, 29.63], [-5.08, 4.41, 27.37], [-3.82, -0.05, 25.09], [-5.08, 4.41, 22.82], [-3.82, -0.05, 20.54], [-0.02, -0.05, 31.82], [-6.34, 0.84, 29.63], [-0.03, -0.05, 27.37], [-6.34, 0.84, 25.1], [-0.03, -0.05, 22.83], [-6.36, 0.8, 20.57], [-2.55, 0.84, 31.82], [-1.29, 1.73, 29.63], [-2.55, 0.84, 27.37], [-1.29, 1.73, 25.1], [-2.56, 0.85, 22.82], [-1.27, 1.78, 20.54], [-5.07, 1.73, 31.82], [-3.81, 2.63, 29.63], [-5.08, 1.73, 27.37], [-3.82, 2.63, 25.1], [-5.08, 1.73, 22.81], [-3.82, 2.63, 20.53]], "largest_force_eV_per_A": 0.036}, "run_times": ["structure search with the learned potential PET-MAD and D3 (86 atoms): 263 s on 16 vCPUs (AMD EPYC).", "r²SCAN+rVV10 relaxation of a slab in our DFT code, 6 runs (36 to 86 atoms): 59 to 2,463 s each on 16 vCPUs (AMD EPYC).", "r²SCAN+rVV10 single point of a slab in our DFT code, 2 runs (86 atoms): 189 to 253 s each on 60 vCPUs (AMD EPYC).", "r²SCAN+rVV10 single point of a slab in our DFT code, 3 runs (36 to 50 atoms): 24 to 130 s each on 16 vCPUs (AMD EPYC, Intel Xeon)."]}